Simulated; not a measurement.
{"formula": "Cs3BiPa2O9", "space_group": "P-3m1", "property": "band gap", "method": {"name": "HSE06, without phonons or spin–orbit coupling, but for the values that name the coupling", "program": "dft", "known_error": "In our three tests on gaps that end in an empty f level, HSE06 without spin–orbit coupling lay 0 to 1.1 eV above the measured optical gap."}, "notes": ["The change that spin–orbit coupling makes to the gap is from HSE06 made self-consistent with it.", "The remaining notes are on the crystal's structure and ground state.", "Few compounds of Pa have been made, so a missing competing phase is likelier than usual."], "values": {"band_gap_eV": 2.57, "gap_type": "indirect", "valence_top_at": "A", "conduction_bottom_at": "K", "least_direct_gap_eV": 2.73, "least_direct_gap_at": "K", "band_gap_with_spin_orbit_eV": 2.23, "least_direct_gap_with_spin_orbit_eV": 2.58}, "structure": {"cell": {"a": 6.197, "c": 7.592}, "sites": [["Cs", "1a", 0, 0, 0], ["Cs", "2d", "1/3", "2/3", 0.3351], ["Bi", "1b", 0, 0, 0.5], ["Pa", "2d", "1/3", "2/3", 0.829], ["O", "3e", 0.5, 0, 0], ["O", "6i", 0.1651, 0.8349, 0.6651]], "relaxed_in": "r²SCAN", "starting_structure": "a calculated one from the Alexandria database"}, "ground_state": {"method": "r²SCAN", "program": "dft", "energy_above_hull_meV_per_atom": 18, "band_gap_eV": 1.69, "band_gap_with_spin_orbit_eV": 1.38, "magnetic_order": "none"}, "run_times": {"this_property": ["HSE06 single point with band energies (15 atoms, 36 k-points, bands at 4 k-points): 85 s on 16 vCPUs (Intel Xeon).", "HSE06 single point (15 atoms, 18 k-points): 23 s on 16 vCPUs (Intel Xeon).", "HSE06+SOC single point (15 atoms, 18 k-points): 84 s on 16 vCPUs (AMD EPYC).", "Together these used 51 vCPU-minutes."]}}